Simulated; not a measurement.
{"material": "amorphous Al₃₈Si₃₆B₂₆ oxide", "family": "silicate glasses and oxynitrides", "design": {"base": "B", "second": "Si", "second_percent": 36, "third": "Al", "third_percent": 38, "fourth": null, "fourth_percent": 0, "nitrogen": 0}, "nominal_atomic_percent": {"Al": 14.18, "B": 9.7, "O": 62.69, "Si": 13.43}, "method": "One cell of this glass, which learned potentials quenched from the melt and DFT then relaxed. One cell's values scatter about the glass's. Springs kept the hot anions from pairing. So fast a quench leaves more disorder than a real glass has, and the composition may really crystallise or unmix. VASP then calculated the cells in r²SCAN+rVV10 at one k-point, without spin. A cell counts as relaxed if no force is over 0.15 eV/Å. A learned potential proposes how the ions follow a strain or a field, and directions in which it slides are pinned. That can leave one cell's modulus a fifth too high. The moduli are Voigt's averages, an upper bound. Neighbours are counted within 1.32 times the cation's usual distance to its three nearest anions, and their means are over the cations. The mean bond length averages each kind of bond's median. The formation energy is from the elements' crystals and molecules, whose runs had their own cutoff and k-meshes, with no correction. The electrons' responses are plain r²SCAN's. The spectrum is of independent electrons on a finer mesh, with the empty bands raised by HSE06's shift. Tauc's line is fitted where α is 30,000 to 200,000 per cm, and no gap is given where it ends well below the cells' lowest transitions. The index is at 633 nm, from ε∞ in a finite field, with that spectrum's dispersion.", "check_against_measurements": {"summary": "Against measurements on dense films and bulk glasses of oxides and oxynitrides, this method's mean error, and its root-mean-square error in a change, were: density 1% low and 5% (45 cases); Young's modulus 18% low and 21% (29 cases); index 1% high and 3% (34 cases); dielectric constant κ 3% low and 37% (76 cases); Tauc gap 13% low and 23% (31 cases, and 1 with no value). Over amorphous materials of all sorts, they were 1% high and 2% for 50 bond lengths, and 1% high and 13% for 53 coordination numbers. No formation energy or thermal conductivity was compared.", "properties": {"density": {"bar": "met", "least_change_taken_as_resolved": "12%"}, "Young's modulus": {"bar": "missed, with an error in a change of 21% (23% among films), against a bar of 11% and 64% for predicting no change", "least_change_taken_as_resolved": "26%"}, "refractive index": {"bar": "missed, with an error in a change of 4.1% among films, against a bar of 3.5% and 19% for predicting no change", "least_change_taken_as_resolved": "7%"}, "dielectric constant κ": {"bar": "missed, with an error in a change of 37% (45% among films), against a bar of 15% and 90% for predicting no change", "least_change_taken_as_resolved": "57%"}, "Tauc gap": {"bar": "missed, with an error in a change of 23%, against a bar of 9% and 39% for predicting no change", "least_change_taken_as_resolved": "26%"}, "mean bond length": {"bar": "missed, with an error in a change of 2.7% among films, against a bar of 2% and 22% for predicting no change", "least_change_taken_as_resolved": "4%"}, "mean coordination number": {"bar": "missed, with an error in a change of 13% (15% among films), against a bar of 10% and 69% for predicting no change", "least_change_taken_as_resolved": "17%"}}}, "atoms_in_the_cell": {"Al": 14, "B": 10, "O": 62, "Si": 13}, "density_g_per_cm3": 2.163, "youngs_modulus_gpa": 60.873, "mean_coordination": 3.892, "mean_bond_length_angstrom": 1.641, "formation_energy_ev_per_atom": -2.919, "static_dielectric_constant": 4.275, "refractive_index": 1.474, "tauc_gap_ev": 7.054, "bulk_modulus_gpa": 41.856, "shear_modulus_gpa": 24.202, "electronic_dielectric_constant": 2.147, "hse06_gap_between_levels_at_gamma_ev": 5.962, "failures": [], "structure_from_the_learned_potential": {"cubic_cell_side_angstrom": 11.235, "positions_angstrom": {"Al": [[1.495, 3.637, 0.921], [9.185, 3.295, 5.102], [0.549, 1.148, 1.179], [9.187, 10.374, 1.57], [9.802, 3.413, 2.437], [2.722, 8.745, 4.027], [10.384, 3.093, 7.926], [2.196, 9.551, 8.74], [9.858, 0.515, 3.71], [7.93, 1.144, 7.552], [2.086, 9.254, 0.992], [1.926, 1.492, 8.321], [9.227, 1.026, 9.987], [1.259, 10.907, 3.71]], "B": [[9.409, 7.915, 5.315], [6.933, 3.435, 6.079], [0.756, 11.195, 10.355], [7.928, 9.87, 5.845], [6.383, 3.358, 8.36], [8.02, 2.871, 0.477], [1.268, 5.625, 7.066], [0.561, 7.895, 10.403], [0.658, 7.411, 5.486], [0.762, 3.649, 5.605]], "O": [[1.646, 5.446, 8.363], [6.161, 9.835, 2.376], [0.953, 8.464, 9.229], [1.665, 1.139, 2.76], [4.181, 3.219, 0.066], [1.532, 4.605, 6.154], [9.55, 1.643, 8.297], [3.472, 9.631, 9.886], [4.554, 0.488, 5.996], [1.289, 11.152, 9.094], [8.075, 11.132, 9.064], [0.86, 2.87, 8.59], [8.229, 8.682, 10.2], [5.882, 4.053, 9.446], [6.029, 0.733, 3.871], [1.849, 7.595, 4.902], [3.999, 9.338, 1.032], [1.743, 9.485, 2.698], [1.361, 10.731, 0.279], [5.971, 5.074, 0.627], [3.719, 2.096, 4.091], [10.735, 7.9, 4.972], [10.415, 4.567, 8.85], [11.21, 2.892, 1.534], [5.843, 2.845, 5.399], [8.956, 2.466, 10.848], [8.376, 10.88, 3.13], [7.301, 5.887, 2.842], [6.959, 9.574, 4.873], [2.091, 1.031, 6.681], [1.16, 2.913, 4.556], [1.951, 2.019, 0.239], [1.199, 4.618, 10.793], [8.93, 8.954, 6.052], [6.688, 2.569, 0.271], [8.354, 3.597, 1.571], [2.641, 10.424, 4.763], [9.525, 2.208, 3.764], [9.678, 4.72, 3.686], [6.603, 4.121, 7.243], [8.58, 6.937, 4.847], [9.44, 8.714, 1.313], [2.95, 9.816, 7.221], [10.682, 3.404, 6.139], [11.077, 11.055, 4.645], [8.22, 6.532, 0.453], [2.412, 3.727, 2.386], [6.67, 2.035, 8.407], [7.742, 4.423, 5.082], [10.529, 0.191, 2.044], [1.374, 7.898, 0.27], [6.018, 10.039, 10.534], [10.513, 7.367, 10.517], [3.35, 1.768, 9.224], [5.878, 7.483, 1.365], [10.895, 0.699, 10.654], [8.115, 2.495, 6.257], [8.383, 11.038, 0.183], [4.232, 8.25, 3.388], [4.198, 0.538, 0.147], [7.926, 11.083, 6.385], [0.603, 6.725, 6.683]], "Si": [[8.289, 5.577, 4.052], [2.317, 2.541, 3.452], [6.881, 6.197, 1.305], [5.104, 8.643, 2.124], [4.484, 10.265, 10.904], [5.055, 1.576, 4.879], [3.464, 1.865, 10.806], [0.733, 4.47, 9.286], [9.141, 7.794, 0.009], [6.81, 10.594, 3.641], [5.7, 3.738, 11.004], [3.08, 11.07, 6.236], [7.6, 10.158, 10.259]]}}, "structure_relaxed_by_dft": {"cubic_cell_side_angstrom": 11.226, "positions_angstrom": {"Al": [[1.472, 3.634, 0.922], [9.186, 3.298, 5.096], [0.549, 1.134, 1.175], [9.18, 10.359, 1.572], [9.789, 3.404, 2.445], [2.735, 8.743, 4.027], [10.37, 3.084, 7.911], [2.191, 9.545, 8.719], [9.855, 0.507, 3.717], [7.927, 1.149, 7.548], [2.092, 9.248, 0.998], [1.925, 1.491, 8.312], [9.222, 1.019, 9.979], [1.263, 10.892, 3.707]], "B": [[9.398, 7.918, 5.319], [6.932, 3.448, 6.074], [0.758, 11.181, 10.345], [7.912, 9.875, 5.837], [6.37, 3.364, 8.359], [8.006, 2.864, 0.481], [1.274, 5.617, 7.06], [0.569, 7.881, 10.399], [0.659, 7.415, 5.484], [0.772, 3.642, 5.597]], "O": [[1.641, 5.436, 8.363], [6.157, 9.84, 2.355], [0.952, 8.464, 9.229], [1.671, 1.128, 2.751], [4.164, 3.222, 0.076], [1.536, 4.597, 6.147], [9.543, 1.636, 8.295], [3.473, 9.659, 9.854], [4.568, 0.481, 5.989], [1.294, 11.15, 9.084], [8.06, 11.121, 9.045], [0.855, 2.865, 8.584], [8.232, 8.67, 10.183], [5.864, 4.052, 9.45], [6.025, 0.745, 3.847], [1.854, 7.607, 4.906], [3.995, 9.324, 1.015], [1.746, 9.475, 2.699], [1.361, 10.716, 0.283], [5.962, 5.062, 0.65], [3.716, 2.091, 4.092], [10.721, 7.899, 4.968], [10.391, 4.566, 8.82], [11.19, 2.873, 1.542], [5.844, 2.839, 5.402], [8.933, 2.463, 10.829], [8.375, 10.866, 3.134], [7.311, 5.904, 2.841], [6.935, 9.575, 4.865], [2.105, 1.039, 6.669], [1.162, 2.896, 4.549], [1.936, 2.016, 0.238], [1.169, 4.613, 10.789], [8.918, 8.967, 6.047], [6.667, 2.559, 0.282], [8.342, 3.591, 1.579], [2.652, 10.424, 4.751], [9.514, 2.199, 3.763], [9.669, 4.709, 3.701], [6.592, 4.133, 7.243], [8.57, 6.923, 4.879], [9.419, 8.697, 1.308], [2.95, 9.807, 7.203], [10.681, 3.397, 6.132], [11.078, 11.045, 4.649], [8.215, 6.503, 0.435], [2.405, 3.718, 2.376], [6.658, 2.037, 8.395], [7.723, 4.417, 5.075], [10.524, 0.18, 2.049], [1.385, 7.887, 0.276], [6.019, 10.032, 10.538], [10.514, 7.334, 10.52], [3.348, 1.762, 9.221], [5.896, 7.49, 1.347], [10.884, 0.696, 10.649], [8.124, 2.513, 6.269], [8.392, 11.024, 0.175], [4.239, 8.25, 3.375], [4.191, 0.541, 0.168], [7.91, 11.098, 6.364], [0.598, 6.712, 6.671]], "Si": [[8.28, 5.579, 4.063], [2.316, 2.532, 3.444], [6.882, 6.191, 1.303], [5.105, 8.64, 2.107], [4.482, 10.264, 10.888], [5.056, 1.575, 4.871], [3.453, 1.864, 10.806], [0.716, 4.466, 9.278], [9.135, 7.77, 0.001], [6.803, 10.593, 3.627], [5.682, 3.732, 11.01], [3.088, 11.064, 6.226], [7.597, 10.144, 10.242]]}}, "run_times": ["melt and quench on the learned potential PET-MAD-S 1.6 (with VASP's single points, to correct its pressure), 6 runs (99 to 102 atoms): 6,320 to 8,778 s each on 4 vCPUs (AMD EPYC).", "r²SCAN+rVV10 relaxation in VASP, 6 runs (99 to 102 atoms): 193 to 539 s each on 16 vCPUs (AMD EPYC, Intel Xeon).", "r²SCAN response to a field in VASP, 4 runs (99 to 102 atoms): 537 to 1,494 s each on 16 vCPUs (AMD EPYC, Intel Xeon).", "r²SCAN response to a field in VASP (again, by damped steps, as the Born charges had missed their sum rule), 3 runs (99 to 102 atoms): 975 to 2,071 s each on 16 vCPUs (AMD EPYC, Intel Xeon).", "r²SCAN+rVV10 force constants in VASP, 4 runs (99 to 102 atoms): 438 to 824 s each on 16 vCPUs (AMD EPYC, Intel Xeon).", "r²SCAN+rVV10 elastic constants in VASP, 6 runs (99 to 102 atoms): 643 to 1,176 s each on 16 vCPUs (AMD EPYC, Intel Xeon).", "HSE06 levels in VASP, 4 runs (99 to 102 atoms): 75 to 184 s each on 16 vCPUs (AMD EPYC, Intel Xeon).", "r²SCAN optical spectrum in VASP, 4 runs (99 to 102 atoms): 469 to 759 s each on 16 vCPUs (AMD EPYC)."]}